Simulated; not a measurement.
{"formula": "SnTaSe2", "space_group": "C2", "property": "Bader charges", "method": {"name": "r²SCAN, with Bader's analysis of the density", "program": "our DFT code", "known_error": "In our tests on over 100 crystals, our DFT code's and VASP's mean charges of an element differed by 0.01 e in the median, and by about 0.3 e at most, in perchlorates, where our DFT code's match a calculation with all the electrons."}, "notes": ["A Bader charge is not an oxidation state: in a salt it's usually smaller, and in an alloy it also counts how the atoms share the space.", "Our own script averages the atoms' charges, and gives any maximum of the density on a bond between two like atoms of a non-metal or metalloid to those atoms.", "Electrons between the atoms, as in an electride, count as an atom's unless the density has a maximum there.", "The values leave out spin–orbit coupling."], "caution": "The crystal's structure or ground state is in some doubt; see the notes after the results.", "structure": {"cell": {"a": 18.352, "b": 3.425, "c": 6.156, "beta": 97.59}, "sites": [["Sn", "2a", 0, 0, 0], ["Sn", "2b", 0, 0.2267, 0.5], ["Ta", "4c", 0.2489, 0.2489, 0.2034], ["Se", "4c", 0.1509, 0.7502, 0.0468], ["Se", "4c", 0.1697, 0.2488, 0.5471]], "relaxed_in": "r²SCAN", "starting_structure": "a calculated one from the Alexandria database"}, "values": {"mean_charges_e": {"Sn": 0.34, "Ta": 1.51, "Se": -0.93}, "mean_basin_volumes_Å3": {"Sn": 30.4, "Ta": 13.9, "Se": 25.8}}, "ground_state": {"method": "r²SCAN", "program": "our DFT code", "energy_above_hull_meV_per_atom": 101, "magnetic_order": "none"}, "notes_on_the_results": {"notes": ["The remaining notes are on the crystal's structure and ground state.", "The crystal's relaxation moved far from the starting structure.", "Another structure of this formula, one built by analogy with a form of PbTaSe₂, in space group P-6m2, lies 73 meV per atom below the crystal."]}, "run_times": {"this_property": ["Our DFT code, r²SCAN single point with Bader charges (8 atoms, 480 k-points): 24 s on 16 vCPUs (Intel Xeon)."]}}